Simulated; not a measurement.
{"formula": "La6Rh3Te", "space_group": "P2_1/m", "property": "electric field gradients and quadrupole couplings", "method": {"name": "r²SCAN", "program": "dft", "known_error": "In our tests on 74 crystals, 83 quadrupole couplings of various elements lay typically 10% from the measured ones, and within 25% four times in five, though small ones can be far off."}, "notes": ["The gradients are for atoms at rest. Vzz is the tensor's principal value of largest size. A coupling is the size of eQVzz/h, for the isotope's tabulated quadrupole moment Q (Stone, IAEA, INDC(NDS)-0833, 2021). A site's number counts its element's sites in the structure's order.", "Spin–orbit coupling is left out, which can move the gradients at and beside Te. In our tests it moved some heavy elements' by next to nothing, and Bi's in Bi₂Se₃ by over half."], "caution": "Some of these results are doubtful; see the notes after them.", "structure": {"cell": {"a": 12.274, "b": 4.253, "c": 12.412, "beta": 108.57}, "sites": [["La", "2e", 0.0345, 0.25, 0.4015], ["La", "2e", 0.1106, 0.25, 0.9563], ["La", "2e", 0.3519, 0.25, 0.5509], ["La", "2e", 0.5751, 0.25, 0.9077], ["La", "2e", 0.7391, 0.25, 0.2214], ["La", "2e", 0.8024, 0.25, 0.741], ["Rh", "2e", 0.0284, 0.25, 0.1667], ["Rh", "2e", 0.3439, 0.25, 0.9224], ["Rh", "2e", 0.8147, 0.25, 0.5017], ["Te", "2e", 0.4338, 0.25, 0.3167]], "relaxed_in": "r²SCAN", "starting_structure": "a calculated one from the Alexandria database"}, "values": {"sites": {"La1": {"Vzz_1e21_V_per_m2": -2.97, "asymmetry": 0.8, "Vzz_axis": "at 79° to its shortest bond (to Rh)", "isotope": "139La", "quadrupole_coupling_size_MHz": 14.8, "highest_NQR_line_MHz": 2.95}, "La2": {"Vzz_1e21_V_per_m2": -4.28, "asymmetry": 0.6, "Vzz_axis": "at 87° to its shortest bond (to Rh)", "isotope": "139La", "quadrupole_coupling_size_MHz": 21.3, "highest_NQR_line_MHz": 4.4}, "La3": {"Vzz_1e21_V_per_m2": 6.47, "asymmetry": 0.25, "Vzz_axis": "at 87° to its shortest bond (to Rh)", "isotope": "139La", "quadrupole_coupling_size_MHz": 32.2, "highest_NQR_line_MHz": 6.86}, "La4": {"Vzz_1e21_V_per_m2": 5.86, "asymmetry": 0.06, "Vzz_axis": "along a (towards a neighbouring Rh)", "isotope": "139La", "quadrupole_coupling_size_MHz": 29.2, "highest_NQR_line_MHz": 6.25}, "La5": {"Vzz_1e21_V_per_m2": 4.95, "asymmetry": 0.94, "Vzz_axis": "at 76° to its shortest bond (to Rh)", "isotope": "139La", "quadrupole_coupling_size_MHz": 24.7, "highest_NQR_line_MHz": 4.78}, "La6": {"Vzz_1e21_V_per_m2": 7.17, "asymmetry": 0.04, "Vzz_axis": "at 82° to its shortest bond (to Rh)", "isotope": "139La", "quadrupole_coupling_size_MHz": 35.7, "highest_NQR_line_MHz": 7.65}, "Rh1": {"Vzz_1e21_V_per_m2": -9.4, "asymmetry": 0.07}, "Rh2": {"Vzz_1e21_V_per_m2": -9.25, "asymmetry": 0.94}, "Rh3": {"Vzz_1e21_V_per_m2": -12.8, "asymmetry": 0.65}, "Te": {"Vzz_1e21_V_per_m2": 5.2, "asymmetry": 0.62}}}, "ground_state": {"method": "r²SCAN", "program": "dft", "energy_above_hull_meV_per_atom": 18, "magnetic_order": "none"}, "notes_on_the_results": {"notes": ["At Rh1, Rh2, Rh3 and Te, a coarser mesh of k-points may change the gradient by up to a quarter, or by 0.04 × 10²¹ V/m² where it is small.", "Where the asymmetry is near 1, Vzz's sign and axis say little."]}, "run_times": {"this_property": ["r²SCAN single point with electric field gradients, 2 runs (20 atoms): 45 s (144 k-points) and 92 s (320 k-points) on 16 vCPUs (Intel Xeon)."]}}